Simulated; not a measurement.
{"formula": "Sr(N3)2", "space_group": "Fddd", "property": "relaxed structure and ground state", "method": {"name": "BLYP", "program": "dft", "in_general": "The crystal is relaxed with density functional theory in a plane-wave PAW code, using BLYP, a GGA functional, with spin. DFT starts from a learned potential's guess (PET-MAD or PET-OMat) where that lies near the starting structure, and from the starting structure too where the guess goes far. A few collinear magnetic orders are tried wherever a moment survives, and the relaxation keeps the starting symmetry unless such an order lowers it. All this is at 0 K, for perfectly ordered crystals, without zero-point energy, spin–orbit coupling, a Hubbard U or long-range dispersion forces."}, "values": {"volume_Å3_per_atom": 16.15, "density_g_per_cm3": 2.52, "formation_energy_eV_per_atom": -0.079, "band_gap_eV": 3.63, "least_direct_gap_eV": 3.63, "magnetic_order": "none"}, "structure": {"origin_choice": 2, "cell": {"a": 6.225, "b": 11.733, "c": 12.386}, "sites": [["Sr", "8a", 0.125, 0.125, 0.125], ["N", "16g", 0.125, 0.125, 0.4985], ["N", "32h", 0.0247, 0.313, 1.0006]], "relaxed_in": "BLYP", "starting_structure": "a measured one from the Crystallography Open Database", "before_relaxation": {"space_group": "Fddd", "origin_choice": 2, "cell": {"a": 6.12, "b": 11.546, "c": 11.826}, "sites": [["Sr", "8a", 0.125, 0.125, 0.125], ["N", "16g", 0.125, 0.125, 0.4996], ["N", "32h", 0.0222, 0.3099, 0.9991]]}}, "measured": ["Measured at an unlisted temperature: a = 6.120 Å, b = 11.546 Å and c = 11.826 Å (Reckeweg and Simon, Zeitschrift für Naturforschung B 58, 1097, 2003; COD 7222771). The relaxed volume is 8.3% larger. In the measured cell, the relaxed fractional coordinates put every atom within 0.05 Å of its measured place."], "notes_on_the_results": {"notes": ["Relaxed Sr(N₃)₂: space group Fddd, 14 atoms in the primitive cell, 16.15 Å³ per atom, 2.52 g/cm³", "Neighbours: Sr has 8 N (4 at 2.76 and 4 at 2.78 Å) [SrN₈ square antiprism; 4 more N at 3.48 Å]. N1 has 2 N at 1.18 Å (179° apart). N2 has 1 N at 1.18 Å and 2 Sr at 2.76 and 2.78 Å.", "Formation energy: −0.079 eV per atom, from fcc Sr (space group Fm-3m) and N₂ molecules.", "Magnetism: no moments survive from a start with parallel spins.", "Band gap (BLYP): 3.63 eV, direct, at Γ."]}, "run_times": {"this_calculation": ["BLYP single point, 2 runs (14 atoms): 9 s (45 k-points, spin-polarised) and 17 s (192 k-points) on 4 vCPUs (AMD EPYC).", "BLYP relaxation (14 atoms, 45 k-points, 7 steps): 19 s on 4 vCPUs (AMD EPYC).", "BLYP single point with band energies, 2 runs (14 atoms, 45 k-points): 4 s (bands at 11 k-points) and 8 s (bands at 57 k-points) on 4 vCPUs (AMD EPYC).", "Together these used 3.8 vCPU-minutes."]}}